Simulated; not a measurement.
{"formula": "Sm2SiO4Te", "space_group": "Pbcm", "property": "relaxed structure and formation energy", "method": {"name": "r²SCAN", "program": "our DFT code", "known_error": "On compounds of trivalent lanthanides with 4f in the core in our tests, it missed measured volumes by 1.5% and five formation enthalpies by 0.1 eV per atom on average. Its competing phases and elements may have used one too. Put on one zero, their energies agreed within 0.13 meV per atom in nine of ten, but about one magnetic run in fifty ended in another state."}, "notes": ["A learned potential took the relaxation's first steps, and DFT finished it. No distortion of lower symmetry was looked for, except any that an order of spins or orbitals brings, so the crystal may be unstable against one.", "The values with spin–orbit coupling rest on a further run, with no atom moved. All the others leave it out.", "The hull is built from a list of measured and predicted phases of these elements, in the same method. Most of those were relaxed by a learned potential and then loosely by DFT, which in a few left the potential's cell as it was.", "A label such as Sm1 counts that element's sites, in the structure's order.", "Sm is calculated as trivalent, with its 4f electrons held in the core, so their moment and levels are left out. Its PAW file is pslibrary's, regenerated with an added f projector that was set by agreement with VASP.", "Holding 4f in the core leaves false steps in formation energy from one lanthanide to the next. In our tests against measurement, and relative to La₂O₃, the sesquioxides in plain r²SCAN are bound too weakly by 0.4 eV for each Pr, 0.25 for Nd and 0.1 for Sm, and too strongly by up to 0.1 for Tb to Er and 0.2 for Tm. Gd's and Lu's, with 4f in the valence, are 0.15 and 0.2 too weak on that scale. The steps are smaller in alloys. The energy above the hull mostly cancels these steps. A frozen 4f shell overstates the lanthanides' contraction. In our r²SCAN tests against measured cells, insulators' volumes were typically 2% too large with Pr or Nd and 1 to 2% too small with Dy to Tm, against 0.5% too large with Y, La or Lu. Sm's empty 4f level may really lie below the conduction band, and narrow the gap.", "The gap in r²SCAN is usually too narrow, unless a real 4f level lies inside it.", "Its values with spin–orbit coupling are our DFT code's without it, plus the changes that VASP finds in r²SCAN, since our DFT code can't add it with our PAW files that hold 4f electrons in the core."], "structure": {"cell": {"a": 6.239, "b": 7.13, "c": 11.138}, "sites": [["Sm", "4c", 0.1113, 0.25, 0], ["Sm", "4d", 0.388, 0.537, 0.25], ["Si", "4c", 0.6125, 0.25, 0], ["O", "8e", 0.2308, 0.5754, 0.0352], ["O", "8e", 0.4492, 0.2324, 0.6159], ["Te", "4d", 0.0963, 0.9173, 0.25]], "relaxed_in": "r²SCAN", "before_relaxation": {"source": "a measured one from the Crystallography Open Database", "space_group": "Pbcm", "cell": {"a": 6.201, "b": 7.091, "c": 11.077}, "sites": [["Sm", "4c", 0.1107, 0.25, 0], ["Sm", "4d", 0.3873, 0.5359, 0.25], ["Si", "4c", 0.6129, 0.25, 0], ["O", "8e", 0.23, 0.5747, 0.0347], ["O", "8e", 0.4497, 0.2329, 0.6161], ["Te", "4d", 0.0964, 0.9162, 0.25]]}}, "values": {"formation_energy_eV_per_atom": -3.178, "energy_above_hull_meV_per_atom": 0, "band_gap_eV": 2.39, "gap_is_direct": true, "least_direct_gap_eV": 2.39, "density_g_per_cm3": 6.98, "volume_Å3_per_atom": 15.48, "magnetic_order_without_4f_moments": "none", "formation_energy_with_spin_orbit_eV_per_atom": -3.168, "band_gap_with_spin_orbit_eV": 2.32, "least_direct_gap_with_spin_orbit_eV": 2.32, "dimensions_of_bonding": 3, "is_polar": false, "nearest_neighbours_Å": {"Si–O": 1.63, "Sm–O": 2.44, "Sm–Te": 3.14}, "neighbours": {"Sm1": "6 O (2 at 2.47, 2 at 2.48 and 2 at 2.50 Å), 2 Si at 3.11 and 3.13 Å and 4 Te (2 at 3.29 and 2 at 3.66 Å)", "Sm2": "6 O (2 at 2.44, 2 at 2.46 and 2 at 2.60 Å), 3 Te (1 at 3.14, 1 at 3.27 and 1 at 3.33 Å) and 2 Si at 3.17 Å", "Si": "4 O (2 at 1.63 and 2 at 1.65 Å) [SiO₄ tetrahedron, angles 104 to 120°]", "O1": "1 Si at 1.63 Å and 3 Sm (1 at 2.47, 1 at 2.50 and 1 at 2.60 Å)", "O2": "1 Si at 1.65 Å and 3 Sm (1 at 2.44, 1 at 2.46 and 1 at 2.48 Å)", "Te": "7 Sm at 3.14 to 3.66 Å"}, "shortest_distances_of_other_pairs_Å": {"Sm–Sm": 3.83, "Si–Si": 3.83}, "lowest_mixture_of_other_formulas": [{"formula": "Sm2Si2O7", "space_group": "P4_1", "share_of_atoms": 0.688, "formation_energy_eV_per_atom": -3.471}, {"formula": "Sm2Te3", "space_group": "Pnma", "share_of_atoms": 0.156, "formation_energy_eV_per_atom": -1.709, "structure_is_from": "the Materials Project"}, {"formula": "Sm2O2Te", "space_group": "I4/mmm", "share_of_atoms": 0.156, "formation_energy_eV_per_atom": -3.227, "structure_is_from": "the Materials Project"}], "energy_above_that_mixture_meV_per_atom": -20}, "measured": ["Measured at an unlisted temperature: a = 6.201 Å, b = 7.091 Å and c = 11.077 Å (Yang and Ibers, Journal of Solid State Chemistry 155, 433, 2000; COD 1527015). The relaxed volume is 1.7% larger. In the measured cell, the relaxed fractional coordinates put every atom within 0.01 Å of its measured place.", "Measured on Sm2SiO4Te (orthorhombic): density 6.986 g/cm³ (single crystal, calculated from X-ray cell).", "Measured on Sm2SiO4Te (monoclinic): density 6.5 g/cm³ (single crystal, 153 K, calculated from X-ray cell).", "Measured: volume 15.22 Å³/atom (diffraction)."], "notes_on_the_results": {"notes": ["Through its 6 O and 4 Te, Sm1 shares faces with 6 Sm, edges with 4 Sm and 2 Si, and corners with 8 Sm and 2 Si. Through its 6 O and 3 Te, Sm2 shares faces with 6 Sm, edges with 2 Sm and 2 Si, and corners with 8 Sm and 2 Si. Through its 4 O, Si shares edges with 4 Sm, and corners with 4 Sm.", "The formation energy is relative to rhombohedral Sm, diamond Si, O₂ molecules and trigonal Te.", "Another structure of this formula, a measured one (COD 1527013) in space group P2_1/c, lies 7 meV per atom above the crystal.", "The relaxed crystal is itself among the listed phases, one from the Materials Project, and the Materials Project or the COD lists a sample in its space group.", "No moments survive from a start with parallel spins.", "The band gap is direct, at Γ.", "In VASP's r²SCAN, the gap with spin–orbit coupling is 2.31 eV, against 2.38 eV without it."]}, "run_times": {"relaxation_and_ground_state": ["The learned potential PET-OMat, first guess at the structure, which DFT may not use (32 atoms): 8 s on 4 vCPUs (Intel Xeon).", "Our DFT code, r²SCAN single point (32 atoms, 24 k-points, spin-polarised): 34 s on 4 vCPUs (AMD EPYC).", "Our DFT code, r²SCAN single point (32 atoms, 72 k-points): 18 s on 16 vCPUs (AMD EPYC).", "Our DFT code, r²SCAN relaxation (32 atoms, 24 k-points, 6 steps): 16 s on 16 vCPUs (AMD EPYC).", "Our DFT code, r²SCAN single point with band energies (32 atoms, 24 k-points, bands at 57 k-points): 24 s on 16 vCPUs (AMD EPYC).", "Our DFT code, r²SCAN single point with band energies (32 atoms, 24 k-points, bands at 4 k-points): 23 s on 4 vCPUs (AMD EPYC)."]}}